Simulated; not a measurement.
{"formula": "La3SbAs", "space_group": "Pnma", "property": "Mössbauer parameters", "of": {"nucleus": "121Sb"}, "method": {"name": "r²SCAN+rVV10", "program": "dft", "known_error": "In our tests its isomer shifts missed 16 measured ones by 0.5 mm/s on average, and its quadrupole couplings missed 83 measured ones of various elements, three of them Sb's, by 10% in the median."}, "notes": ["The parameters are for atoms at rest. Velocities are for the γ ray of 37.13 keV. The coupling is eQVzz, for the ground level's tabulated quadrupole moment Q of −543 mb (Stone, IAEA, INDC(NDS)-0833, 2021).", "The hyperfine field rests on the calculated magnetic order, leaves out its orbital and dipolar parts, and isn't given as a value. At Sb in Pd₂MnSb it was 15% too large (Phys. Rev. C 13, OSTI 7362589).", "The isomer shift is against InSb, from the density at the nucleus by a straight line that is fitted to the measured shifts of 16 sites. In our tests that line put InSb itself at +0.47 mm/s, and not at zero. How well it ranks similar crystals hasn't been tested.", "Spin–orbit coupling is left out, which can move the gradients at and beside Sb. In our tests it moved some heavy elements' by next to nothing, and Bi's in Bi₂Se₃ by over half.", "The gradients are those of the magnetic state, whose order, uneven filling of the orbitals or slight distortion can give a site a gradient or an asymmetry that the structure's symmetry forbids."], "caution": "The crystal's structure or ground state is in some doubt; see the notes after the results.", "values": {"sites": {"Sb": {"isomer_shift_mm_per_s": 1.33, "quadrupole_coupling_mm_per_s": -1.93, "Vzz_1e21_V_per_m2": 4.4, "asymmetry": 0.49, "Vzz_axis": "at 82° to its shortest bond (to La)", "contact_hyperfine_field_T": null}}}, "structure": {"cell": {"a": 8.538, "b": 4.455, "c": 16.742}, "sites": [["La", "4c", 0.0028, 0.25, 0.104], ["La", "4c", 0.1384, 0.25, 0.5512], ["La", "4c", 0.339, 0.25, 0.787], ["Sb", "4c", 0.3733, 0.25, 0.1999], ["As", "4c", 0.2186, 0.25, 0.9557]], "relaxed_in": "r²SCAN+rVV10", "starting_structure": "a calculated one from the Alexandria database"}, "ground_state": {"method": "r²SCAN+rVV10", "program": "dft", "energy_above_hull_meV_per_atom": 46, "magnetic_order": "antiferromagnetic", "kind_of_order_is_decided_in_this_method": false}, "notes_on_the_results": {"notes": ["At Sb the calculation gives a contact hyperfine field of size 2.6 T.", "By Löwdin's projections, Sb's valence shell holds 1.51 s and 3.82 p electrons, of which the p orbital along the axis of Vzz holds 1.26 electrons, and the two across it 1.28 each on average. These counts move charge from anions to cations, so they compare only between sites with like neighbours, and to about 0.03 electron. In our tests an imbalance of under 0.2 electron followed the gradient poorly. In a few test crystals an s electron was worth about −19 mm/s of shift, and a p electron +1.", "The remaining notes are on the crystal's structure and ground state.", "The magnetic order is undecided, since the lowest states are too close to rank with confidence. Only some starts reach its moments, and DFT often gives such a metal moments that the real one lacks, so this one's may not be real."]}, "run_times": {"this_property": ["r²SCAN+rVV10 single point with electric field gradients, 2 runs (20 atoms, spin-polarised): 5.3 min (144 k-points) and 9.3 min (324 k-points) on 16 vCPUs.", "r²SCAN+rVV10 single point (20 atoms, 144 k-points, spin-polarised): 4.8 min on 16 vCPUs (AMD EPYC).", "Together these used 5.2 vCPU-hours."]}}